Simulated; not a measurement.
{"formula": "Zn2Si2As3P", "space_group": "C2", "property": "point defect", "of": {"defect": "Zn vacancy"}, "method": {"name": "HSE06 supercell at one k-point, with the atoms held where r²SCAN left them after a search in PBEsol, and corrected for its size", "program": "VASP 6.6.1, with our DFT code for the band gap and the permittivities, and pydefect 0.10.1 for the correction", "known_error": "This sort of defect wasn't checked systematically, but donors' levels deeper than 0.1 eV were 0.3 eV from measured ones on average, and anion vacancies' 0.5 eV."}, "notes": ["Charges from +2 to −2 were calculated, in a supercell of 48 atoms whose images lie 10.3 Å apart. There, at one mean-value k-point, away from Γ, VASP relaxed 31 defect structures with PBEsol, and then, with r²SCAN, the best at each charge that the defect held. A relaxation stops, often at its first step in the second functional, once it is predicted to gain under 4 meV more in the first or 8 meV in the second, and that gain is counted. One that runs out of steps may have up to 50 meV left. The size correction (after Kumagai and Oba) uses a static permittivity of 12.2 to 12.3 by axis.", "At a charge of 0 or above, the vacancy's holes can bond the anions around it in many ways. So further starting structures brought those anions together, or moved one towards the empty site. The most promising new structures, if any, were also relaxed in r²SCAN, and count where it finds them clearly lower. A still lower one isn't ruled out.", "The remaining notes are on the crystal's structure and ground state.", "The gap in r²SCAN is typically 20 to 30% too narrow, by our tests."], "caution": "Some of these results are doubtful; see the notes after them.", "values": {"host_band_gap_eV": 1.79, "stable_charges": [0, -1, -2], "further_charges_may_be_stable": true, "transition_levels": [{"charges": "0/-1", "above_valence_band_eV": null, "below_conduction_band_eV": null}, {"charges": "-1/-2", "above_valence_band_eV": null, "below_conduction_band_eV": null}]}, "structure": {"cell": {"a": 12.112, "b": 5.557, "c": 5.537, "beta": 116.85}, "sites": [["Zn", "4c", 0.1212, 0, 0.8621], ["Si", "4c", 0.1232, 0.514, 0.3786], ["As", "2a", 0, 0.2726, 0], ["As", "4c", 0.2499, 0.7599, 0.2611], ["P", "2b", 0, 0.74, 0.5]], "relaxed_in": "r²SCAN", "starting_structure": "a calculated one from the Materials Project"}, "ground_state": {"method": "r²SCAN", "program": "our DFT code", "energy_above_hull_meV_per_atom": 4, "magnetic_order": "none"}, "notes_on_the_results": {"notes": ["VASP then ran HSE06 on four of the defect's structures and on the perfect cell, with the atoms held. Those are the states that were stable in r²SCAN or might become so, and the hybrid hasn't tested any other charge. The valence-band top is the perfect cell's highest level, moved by r²SCAN's step from its k-point to the true top, and the gap of 1.8 eV is HSE06's by our DFT code.", "A carrier is widely spread in the hybrid. In so small a cell its exchange with itself and the size correction then make its level too deep, so that isn't settled. In our tests such acceptors came out 0.15 to 0.35 eV deeper than measured.", "As the Fermi level rises through the gap, the defect's charge goes from 0 to −1, then −2. (0/−1) isn't settled, and came out 0.25 eV above the valence-band top and 1.54 eV below the conduction-band bottom. (−1/−2) isn't settled, and came out 0.59 eV above the valence-band top and 1.20 eV below the conduction-band bottom. No positive state was found to be stable in the gap (though the crossing (+2/0) lies only 0.18 eV inside the valence band).", "Counting from the valence-band top, the study from r²SCAN's energies, in the same gap, has (0/−1) at 0.12 eV; (−1/−2) at 0.43 eV.", "At a charge of −2, its nearest P (at first 2.37 Å away) moves about 0.1 Å inwards, and its 3 nearest As (at first 2.45 Å away) move about 0.2 Å inwards. At a charge of −1, with one unpaired electron and 43% of the atoms' spin on two As, its nearest P (at first 2.37 Å away) moves about 0.15 Å inwards, and its 3 nearest As (at first 2.45 Å away) move about 0.2 Å inwards. At a charge of 0, its nearest P (at first 2.37 Å away) moves about 0.1 Å inwards, and its 3 nearest As (at first 2.45 Å away) move about 0.2 Å inwards.", "At a charge of 0 and −1 a carrier has a wide orbital, which in so small a cell gains up to 0.13 eV too much by exchange with itself, so it may be bound that much less.", "The study in r²SCAN has these doubts, which the hybrid hasn't tested. With the Fermi level at the valence-band top, Si on Zn's site and a distant vacancy of Si together cost 1.0 eV less, so there this vacancy may turn into such a pair.", "In r²SCAN another spin lay about as low at a charge of 0. The hybrid wasn't run with that spin, so such a charge may be more stable than it seems here."]}, "run_times": {"this_property": ["Our DFT code, r²SCAN single point (8 atoms, 60 k-points): 9 s on 4 vCPUs (AMD EPYC).", "Our DFT code, HSE06 single point with band energies (8 atoms, 5×5×5 k-mesh, bands at 3 k-points): 1.8 min on 16 vCPUs (AMD EPYC).", "Our DFT code, r²SCAN single point with band energies (8 atoms, 135 k-points, bands at 4 k-points): 13 s on 4 vCPUs (AMD EPYC).", "Our DFT code, r²SCAN DFPT Γ-point phonons, permittivity and Born charges with their ground state (8 atoms, 128 k-points, 9×9×9 k-mesh for the density and further k-points of its own for the field's response): 88 s on 16 vCPUs (AMD EPYC).", "pydefect, finite-size charge corrections, 24 runs: 1 to 3 s each on 4 vCPUs, summing to 63 s.", "Its runs, timed or not, include those on the perfect crystal, and the semilocal search for the defect's structures."]}}